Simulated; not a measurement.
{"formula": "NiPtO4", "space_group": "Cmmm", "property": "electric field gradients and quadrupole couplings", "method": {"name": "r²SCAN+U (U = 2.4 eV on Ni)", "program": "our DFT code", "known_error": "In our tests on 74 crystals, none a known magnet or with a U, 83 quadrupole couplings lay typically 10% from the measured ones, but small ones can be far off, and in four salts with nearly degenerate d orbitals Fe's Mössbauer splittings were mostly 1.6 to 3 times too large."}, "notes": ["The gradients are for atoms at rest. Vzz is the tensor's principal value of largest size. A coupling is the size of eQVzz/h, for the isotope's tabulated quadrupole moment Q (Stone, IAEA, INDC(NDS)-0833, 2021). A site's number counts its element's sites in the structure's order.", "Spin–orbit coupling is left out, which can move the gradients at and beside Pt. In our tests it moved some heavy elements' by next to nothing, and Bi's in Bi₂Se₃ by over half.", "The gradient at Ni is less sure than the known error says. In our repeats of gradients over 0.3 × 10²¹ V/m² that passed our other checks, our DFT code's and VASP's sizes differed by over a quarter at 17 of 48 sites of Ni and 12 of 44 of Ir, against 4% of all others.", "The remaining notes are on the crystal's structure and ground state.", "The magnetic orders were compared without spin–orbit coupling, which is strong on Pt, and can change which is lowest.", "r²SCAN+U can choose the wrong magnetic order, or give one to a crystal that really has none."], "caution": "Some of these results are doubtful; see the notes after them.", "values": {"sites": {"Ni": {"Vzz_1e21_V_per_m2": 0.24, "asymmetry": 0.41, "isotope": "61Ni", "quadrupole_coupling_size_MHz": 0.931, "highest_NQR_line_MHz": 0.478}, "Pt": {"Vzz_1e21_V_per_m2": null}, "O1": {"Vzz_1e21_V_per_m2": -8.7, "asymmetry": 0.41, "isotope": "17O", "quadrupole_coupling_size_MHz": 5.38, "highest_NQR_line_MHz": 1.57}, "O2": {"Vzz_1e21_V_per_m2": -11.9, "asymmetry": 0.43, "Vzz_axis": "along a", "isotope": "17O", "quadrupole_coupling_size_MHz": 7.34, "highest_NQR_line_MHz": 2.13}}}, "structure": {"cell": {"a": 6.255, "b": 6.547, "c": 3.062}, "sites": [["Ni", "2a", 0, 0, 0], ["Pt", "2c", 0.5, 0, 0.5], ["O", "4h", 0.1945, 0, 0.5], ["O", "4i", 0, 0.31, 0]], "relaxed_in": "r²SCAN+U (U = 2.4 eV on Ni)", "starting_structure": "a calculated one from the Open Quantum Materials Database"}, "ground_state": {"method": "r²SCAN+U", "program": "our DFT code", "energy_above_hull_meV_per_atom": 41, "magnetic_order": "antiferromagnetic", "kind_of_order_is_decided_in_this_method": false}, "notes_on_the_results": {"notes": ["In 10²¹ V/m², Vzz comes out as +12.1 (asymmetry 0.23) at Pt. That isn't given as a value, since it's what is left of large parts that cancel, on which our codes have disagreed.", "By Löwdin's projections, O1's p orbital along the axis of Vzz holds 1.74 electrons, and the two across it 1.58 each on average; O2's p orbital along the axis of Vzz holds 1.78 electrons, and the two across it 1.55 each on average. These counts move charge from anions to cations, so they compare only between sites with like neighbours, and to about 0.03 electron. In our tests such counts followed large changes of a gradient, but not always those of about 10%.", "At Ni, a coarser mesh of k-points may change the gradient by up to a quarter, or by 0.04 × 10²¹ V/m² where it is small.", "The gradients are those of the magnetic state, whose order, uneven filling of the orbitals or slight distortion can give a site a gradient or an asymmetry that the structure's symmetry forbids. Where it makes a site's atoms differ, the largest is given. Vzz runs from −8.70 to +6.27 at O1. An NQR line leaves out the hyperfine field of that order, which would split it.", "The remaining notes are on the crystal's structure and ground state.", "The crystal's relaxation began in space group P2/m with 6 atoms in the primitive cell, and ended within 0.03 Å of the higher symmetry of space group Cmmm.", "The magnetic order is undecided, since the lowest states are too close to rank with confidence.", "In its magnetic order, a distortion shifts atoms by up to 0.04 Å, which is averaged out in the structure that is given.", "The electrons with a U may settle in several states, and this is the lowest that a search found in this cell.", "The crystal comes out as a metal with its U, which suits insulators: a U favours moments, and an order of charges or orbitals that would open a gap can be missed.", "Spin–orbit coupling takes the ground state's density of states at the Fermi level from 0.11 to 0.14 per eV per atom."]}, "run_times": {"this_property": ["Our DFT code, r²SCAN+U single point with electric field gradients, 2 runs (24 atoms, spin-polarised): 47 s (360 k-points) and 92 s (784 k-points) on 16 vCPUs (AMD EPYC).", "Our DFT code, r²SCAN+U single point (24 atoms, 360 k-points, spin-polarised): 72 s on 16 vCPUs (AMD EPYC).", "Together these used 56 vCPU-minutes."]}}